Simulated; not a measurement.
{"formula": "C4H4N2O3", "space_group": "P2_1/c", "property": "spin–orbit splittings at the band edges", "method": {"name": "r²SCAN with spin–orbit coupling", "program": "dft", "known_error": "In our tests on 11 semiconductors with no atom heavier than tellurium, r²SCAN's split-off energies were typically 5% under the measured ones (in Carrier and Wei, arXiv:cond-mat/0403409), while its gaps are usually too narrow, and its spin splittings have had only one test against measurement (Sakano et al., arXiv:1205.3005)."}, "notes": ["The bands, and so the gap, were made self-consistent with spin–orbit coupling, with no atom moved.", "The crystal has an inversion, which with time reversal keeps every level twofold, so no band's spins are split.", "Coordinates of k are in the reciprocal axes of the conventional cell.", "The remaining notes are on the crystal's structure and ground state.", "In a crystal of molecules, the gap in r²SCAN+rVV10 was typically 35 to 45% narrower than by G₀W₀ in our tests."], "caution": "The crystal's structure or ground state is in some doubt; see the notes after the results.", "structure": {"cell": {"a": 6.711, "b": 13.722, "c": 6.129, "beta": 116.04}, "sites": [["C", "4e", 0.0248, 0.0744, 0.3004], ["C", "4e", 0.1444, 0.6594, 0.9729], ["C", "4e", 0.3684, 0.6455, 0.1819], ["C", "4e", 0.3704, 0.6106, 0.4139], ["H", "4e", 0.1858, 0.1235, 0.6497], ["H", "4e", 0.1811, 0.5387, 0.5516], ["H", "4e", 0.4566, 0.5907, 0.1264], ["H", "4e", 0.4636, 0.7128, 0.2143], ["O", "4e", 0.1169, 0.701, 0.7868], ["O", "4e", 0.1906, 0.0384, 0.2961], ["O", "4e", 0.465, 0.1125, 0.891], ["N", "4e", 0.033, 0.1184, 0.5044], ["N", "4e", 0.1774, 0.5713, 0.3985]], "relaxed_in": "r²SCAN+rVV10", "starting_structure": "a measured one from the Crystallography Open Database"}, "values": {"r²SCAN_gap_without_the_coupling_eV": 4.13, "r²SCAN_gap_with_the_coupling_eV": 4.13, "valence_top_at": "near k = (0.08, 0.12, −0.53)", "conduction_bottom_at": "near k = (0.03, 0, 0.4)", "valence_spin_splitting_meV": 0, "valence_spin_splitting_coefficient_α_eV_Å": 0, "conduction_spin_splitting_meV": 0, "conduction_spin_splitting_coefficient_α_eV_Å": 0}, "ground_state": {"method": "r²SCAN+rVV10", "program": "dft", "energy_above_hull_meV_per_atom": 104, "magnetic_order": "none"}, "notes_on_the_results": {"notes": ["Without the coupling, neither edge is a threefold level that lies clear of the other bands, so no split-off energy is given.", "The remaining notes are on the crystal's structure and ground state.", "Only estimates put some other structures of this formula higher, so one may still be lower. They rest partly on a stored DFT result in the DFT code's r²SCAN, shifted by a fit to the scale of the DFT code's r²SCAN+rVV10, and partly on a structure that a learned potential relaxed, and DFT didn't."]}, "run_times": {"this_property": ["r²SCAN single point, 2 runs (52 atoms): 3 s (20 k-points) and 18 s (84 k-points) on 16 vCPUs.", "r²SCAN single point with band energies, 3 runs (52 atoms, 20 k-points): from 16 s (bands at 31 k-points) to 30 s (bands at 93 k-points) on 16 vCPUs (Intel Xeon), summing to 69 s.", "r²SCAN+SOC single point with band energies (52 atoms, 20 k-points, with a search for the band edges over many further k-points): 60 s on 16 vCPUs (Intel Xeon).", "Together these used 40 vCPU-minutes."]}}